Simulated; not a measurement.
{"formula": "Mn2Pd2Pt", "space_group": "Immm", "property": "plasma frequency and Fermi velocity", "method": {"name": "r²SCAN", "program": "The DFT code and BoltzTraP2 26.3.1", "known_error": "In our tests on 28 metals, its plasma frequencies missed the measured ones by 13% in the median and were mostly too high, most of all in the magnets Fe and FeSn, at 1.7 and 2.6 times the measured."}, "notes": ["BoltzTraP2 interpolated the bands from 3127 irreducible k-points. The sums over the Fermi surface are at 300 K, without spin–orbit coupling, averaged over magnetic domains. The plasma frequency is Drude's, unscreened. All electrons are taken to have one mean free path λ, which isn't calculated. Correlations that make electrons heavier are left out.", "These are the figures of the magnetic order that is given, and can change much with that order.", "The remaining notes are on the crystal's structure and ground state.", "r²SCAN can give a metal moments that are too large, or that the real one lacks, and can choose the wrong order.", "r²SCAN's large moments on Mn made several metals' volumes over 5% too large in our tests."], "caution": "The crystal's structure or ground state is in some doubt; see the notes after the results.", "structure": {"cell": {"a": 2.834, "b": 3.664, "c": 14.277}, "sites": [["Mn", "4i", 0, 0, 0.3983], ["Pd", "4i", 0, 0, 0.1959], ["Pt", "2a", 0, 0, 0]], "relaxed_in": "r²SCAN", "starting_structure": "a calculated one from the Alexandria database"}, "values": {"plasma_frequency_eV": 3.72, "rms_fermi_velocity_1e5_m_per_s": 4.45, "resistivity_times_mean_free_path_1e-16_ohm_m2": 17.8, "lowest_plasma_frequency_eV": 3.06, "highest_plasma_frequency_eV": 4.08, "resistivity_times_mean_free_path_along_best_axis_1e-16_ohm_m2": 14.0, "resistivity_times_mean_free_path_along_worst_axis_1e-16_ohm_m2": 23.5}, "ground_state": {"method": "r²SCAN", "program": "dft", "energy_above_hull_meV_per_atom": 35, "magnetic_order": "antiferromagnetic"}, "notes_on_the_results": {"notes": ["The plasma frequency is 4.08 eV along a, 3.94 along c and 3.06 along b, with a root mean square of 3.72. On their own k-mesh, these sums have 0.40 states per eV and atom at the Fermi level.", "The resistivity times λ is 14.0 × 10⁻¹⁶ Ω m² along c, 18.5 along a and 23.5 along b, with a harmonic mean of 17.8.", "The remaining notes are on the crystal's structure and ground state.", "In its magnetic order, a distortion shifts atoms by up to 0.02 Å, which is averaged out in the structure that is given."]}, "run_times": {"this_property": ["r²SCAN single point with band energies, 14 runs (10 atoms, 675 k-points, spin-polarised): from 19 s (bands at 447 k-points) to 83 s (bands at 320 k-points) on 16 vCPUs, summing to 11 min.", "BoltzTraP2, band interpolation and Boltzmann transport, 4 runs (10 atoms, 10 bands): from 8 s (168 irreducible k-points) to 75 s (3,127 irreducible k-points) on 4 vCPUs (AMD EPYC), summing to 1.8 min.", "Together these used 3.0 vCPU-hours."]}}